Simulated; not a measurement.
{"subject": "A step of wet etching: the Si–O bond of Si(OSiH₃)₂(OH)–OSiH₃, attacked in water by water, helped by acetic acid, with 3 further water molecules", "context": "The cluster is a free molecule that stands for one site of SiO₂, with no lattice to hold it. The etchant is met in etchants and developers with acetic acid. Clusters and etchants are crossed systematically, so this needn't be a workable etch, and one step's rate isn't a film's etch rate.", "cluster_smiles": "O[Si:1](O[SiH3])(O[SiH3])[O:2][SiH3]", "etchant_smiles": "[OH2:3].CC(O)=O", "numbered_atoms": "1 is the centre, 2 leaves it, and 3 or an atom like it attacks. Protons on N, O, S and halogens are free to move, so the names are of the starting forms.", "total_charge": 0, "method": {"search": "A learned potential (OrbMol-v2), with a correction for the solvent that we fitted to DFT, searched at random for the complexes, intermediates and saddles, with protons passing directly or by way of the other molecules. It kept only paths on which the named etchant breaks the named bond, though a water may bind the centre too, and which leave the cluster's other bonds whole. So an attack by another of the molecules, on another bond or on a capping group may be faster. Most of that search ran on a quicker network that we taught to copy the potential, which then refined the lowest. All structures are closed shells, so no path by way of radicals, or of the solid's own electrons and holes, was searched.", "structures_and_vibrations": "B3LYP-D4 in PySCF, in a C-PCM continuum of water with SMD's radii (but at least 2 Å for metals), then converged the lowest candidates, followed each saddle downhill to both its ends by relaxations in short steps, and gave the vibrations, by differences of its forces. Its basis is def2-SVP on H to F, and def2-TZVP on heavier atoms without the main groups' f functions, with diffuse functions on N, chalcogens and halogens. Every structure, vibration and energy here is from DFT or beyond. ", "energies": "Final energies are single points by PySCF, in the def2-TZVPD basis with density fitting, in SMD's continuum of water at 25 °C, with SMD18's radii for Br and I and at least 2 Å for each metal. Elements past Kr have def2's scalar-relativistic core potentials, and there is no other relativity, no spin–orbit coupling and no counterpoise correction. The second continuum is C-PCM, with 1.2 times the van der Waals radii (1.32 Å for H, and at least 2.4 Å for metals) and no surface tensions. The values in a vacuum are on the same structures. There most ions with two or more negative charges don't bind their last electrons, which only the basis holds in. CCSD(T) is a composite estimate of its basis limit in a vacuum, with ωB97M-V's solvation energy added: Hartree–Fock in quadruple zeta, MP2's correlation extrapolated from triple and quadruple zeta (both by PySCF), and Psi4's DLPNO-CCSD(T) less its local MP2 in triple zeta, with its normal cut-offs, but for a tight one on pairs and looser ones on triples. The bases are jun-cc-pV(n+d)Z for H, B to F and Al to Cl, cc-pwCVnZ for the d block, and aug-cc-pwCVnZ less its highest diffuse shell for the heavier p block, with core potentials from Cu on. The d block's outer cores and the heavier p block's d shells are correlated, and other cores are frozen. On 14 small reactions of ours, the local approximation was 0.014 eV (0.6% of their mean size) from canonical CCSD(T) on average, and at most 0.04 eV (3%), and bound every complex a little too weakly.", "charges_and_bond_orders": "Charges, Wiberg's bond orders (both in intrinsic atomic orbitals) and frontier levels are ωB97M-V's in SMD. Atoms are numbered by their lines in that point's own structure, and angles are in degrees.", "free_energies": "A free energy adds to each method's energy the zero-point and thermal terms of a rigid rotor and harmonic oscillator, with Grimme's free-rotor entropy for soft modes, at 1 mol/L. Each state is the lowest arrangement that was found for it, with no symmetry number or entropy of conformers, so values are for one bond. Changes of conformer and of hydrogen bonds, the moves of protons away from an intermediate's centre or within the reactants' and products' complexes, and a metal's uptake of water are all taken to be fast.", "barriers_and_rates": "The barrier is the largest rise in free energy along the path, from the separate reactants, their complex, or any intermediate that is reached before that rise's top. B3LYP-D4, with estimated thermal terms, judges which minima off the path are so reached. But where such a minimum seemed deep enough to raise the barrier, and its way in lay within about 30 kJ/mol of that top, ωB97M-V at 25 °C settles it for all methods. Every method's barrier is along the path that is lowest by ωB97M-V, which needn't be its own lowest. Rates are Eyring's, with no tunnelling or recrossing. The continuum is that of pure water at 25 °C at every temperature, which is a rough stand-in for a hot or concentrated bath, and its own entropy is counted in the energy. Bringing molecules together costs a gas's entropy here, so a barrier from the separate reactants probably grows too fast with temperature, by roughly 15 kJ/mol in 100 K, and these rates give no reliable activation energy."}, "known_errors": "These calculations missed their check against measurements, in every method. On 31 measured rates of molecules in water, ωB97M-V's barriers are 13 kJ/mol (17%) off on average, which is over a hundredfold in rate. It orders 49 of 53 clearly different pairs of molecules' rates rightly, but its differences are about as far off as the measured ones are large. Against 19 etch rates of Si, Ge and their compounds, each taken as one site's barrier, it's 27 kJ/mol (30%) off, and orders only 16 of 21 clear pairs rightly, so it doesn't predict selectivities. Its 22 activation energies are 30 kJ/mol (51%) too low on average. No molecule tested an oxidation, fluoride's attack on Si, or any bond of Si or Ge but Si–O, and nothing tested HfO₂, ZrO₂, a low-k film or any III–V compound but AlN. For Si–O bonds, ωB97M-V's barriers are 13 kJ/mol (19%) too high on average for four methylsiloxanes with H₃O⁺ and OH⁻, but 30 (30%) too low against six etch rates of silica. Water's own path also runs in such a bath, so a barrier above water's doesn't mean that this etchant slows the step. In our own tests, three new searches in place of the one, with an earlier and less thorough way of following them up, moved 102 barriers by 4 kJ/mol (6%) on average, 13 of them by over 10, and by at most 26. Converging and vibrating the structures again in a triple-zeta basis on every atom moved 21 smaller cases' barriers by 1.2 kJ/mol (1.4%) on average, and by at most 4. The forces leave out the grid's response. Adding it, on a finer grid, moved 34 structures' free energies by 0.3 kJ/mol on average (0.4% of a typical barrier), and by at most 3.", "separate_reactants": {"about": "The zero of every level is the cluster alone at 1 mol/L, and the etchant together with its waters at 1 mol/L, each in the continuum. The etchant's waters are arranged as in a further search, for forms with fewer hydrogen bonds, whose softer vibrations lower the free energy. ", "cluster": {"centre": "Si2", "centre's_charge": 1.96, "centre's_neighbours": [{"atoms": "Si2–O7", "group": "O(Si), which leaves", "length_ang": 1.622, "bond_order": 0.72, "charge": -1.02, "hydrogen_bonds_accepted": 0}, {"atoms": "Si2–O1", "group": "OH", "length_ang": 1.63, "bond_order": 0.76, "charge": -0.91, "hydrogen_bonds_accepted": 0, "angle_from_the_leaving_atom": 111}, {"atoms": "Si2–O3", "group": "O(Si)", "length_ang": 1.622, "bond_order": 0.72, "charge": -1.02, "hydrogen_bonds_accepted": 0, "angle_from_the_leaving_atom": 109}, {"atoms": "Si2–O5", "group": "O(Si)", "length_ang": 1.616, "bond_order": 0.73, "charge": -1.02, "hydrogen_bonds_accepted": 0, "angle_from_the_leaving_atom": 110}], "highest_filled_eV": -11.045, "lowest_empty_eV": 0.694}, "etchant_with_its_waters": {"molecules": "C₂H₄O₂ + 4 H₂O", "highest_filled_eV": -10.804, "imaginary_modes_counted_as_real_per_cm": ["11i"]}}, "mechanism": "associative: the centre takes a new group, and the bond breaks afterwards", "lowest_path_found": [{"point": "the reactants' complex", "molecules": "Si₄H₁₀O₄ + C₂H₄O₂ + 4 H₂O", "free_energy_at_25_C_kJ_per_mol": {"ωB97M-V": 20.6, "PBE0-D3(BJ)": 17.7, "r²SCAN-D4": 15.4, "LC-ωPBE-D3(BJ)": 22.5, "ωB97M-V in C-PCM": 24.1}, "energy_without_thermal_terms_by_ωB97M-V_kJ_per_mol": -58.7, "centre": "Si2", "centre's_charge": 1.94, "centre's_neighbours": [{"atoms": "Si2–O7", "group": "O(Si), which leaves", "length_ang": 1.626, "bond_order": 0.72, "charge": -1.01, "hydrogen_bonds_accepted": 0}, {"atoms": "Si2–O1", "group": "OH", "length_ang": 1.621, "bond_order": 0.77, "charge": -0.9, "hydrogen_bonds_accepted": 1, "angle_from_the_leaving_atom": 111}, {"atoms": "Si2–O3", "group": "O(Si)", "length_ang": 1.625, "bond_order": 0.72, "charge": -1.02, "hydrogen_bonds_accepted": 0, "angle_from_the_leaving_atom": 109}, {"atoms": "Si2–O5", "group": "O(Si)", "length_ang": 1.618, "bond_order": 0.73, "charge": -1.01, "hydrogen_bonds_accepted": 0, "angle_from_the_leaving_atom": 110}]}, {"point": "saddle 1", "what": "Between the two ends of its descents, Si2–O14 forms.", "unstable_mode_per_cm": "95i", "that_mode_mostly_changes": ["Si2–O14"], "free_energy_at_25_C_kJ_per_mol": {"ωB97M-V": 66.7, "PBE0-D3(BJ)": 71.6, "r²SCAN-D4": 65.5, "LC-ωPBE-D3(BJ)": 71.3, "ωB97M-V in C-PCM": 65.1}, "energy_without_thermal_terms_by_ωB97M-V_kJ_per_mol": -19.6, "centre": "Si2", "centre's_charge": 1.88, "centre's_neighbours": [{"atoms": "Si2–O7", "group": "O(Si), which leaves", "length_ang": 1.707, "bond_order": 0.6, "charge": -1.0, "hydrogen_bonds_accepted": 1}, {"atoms": "Si2–O1", "group": "OH", "length_ang": 1.651, "bond_order": 0.72, "charge": -0.86, "hydrogen_bonds_accepted": 2, "angle_from_the_leaving_atom": 98}, {"atoms": "Si2–O3", "group": "O(Si)", "length_ang": 1.633, "bond_order": 0.71, "charge": -1.01, "hydrogen_bonds_accepted": 0, "angle_from_the_leaving_atom": 100}, {"atoms": "Si2–O5", "group": "O(Si)", "length_ang": 1.629, "bond_order": 0.72, "charge": -1.0, "hydrogen_bonds_accepted": 0, "angle_from_the_leaving_atom": 97}, {"atoms": "Si2–O14", "group": "OH₂", "length_ang": 2.248, "bond_order": 0.23, "charge": -0.73, "hydrogen_bonds_accepted": 0, "angle_from_the_leaving_atom": 180}]}, {"point": "intermediate 1", "what": "an adduct", "molecules": "Si₄H₁₂O₅ + C₂H₄O₂ + 3 H₂O", "free_energy_at_25_C_kJ_per_mol": {"ωB97M-V": 60.1, "PBE0-D3(BJ)": 63.0, "r²SCAN-D4": 56.6, "LC-ωPBE-D3(BJ)": 61.6, "ωB97M-V in C-PCM": 59.1}, "energy_without_thermal_terms_by_ωB97M-V_kJ_per_mol": -23.8, "centre": "Si2", "centre's_charge": 1.86, "centre's_neighbours": [{"atoms": "Si2–O7", "group": "O(Si), which leaves", "length_ang": 1.758, "bond_order": 0.54, "charge": -0.99, "hydrogen_bonds_accepted": 1}, {"atoms": "Si2–O1", "group": "OH", "length_ang": 1.66, "bond_order": 0.73, "charge": -0.89, "hydrogen_bonds_accepted": 1, "angle_from_the_leaving_atom": 95}, {"atoms": "Si2–O3", "group": "O(Si)", "length_ang": 1.653, "bond_order": 0.69, "charge": -1.02, "hydrogen_bonds_accepted": 0, "angle_from_the_leaving_atom": 95}, {"atoms": "Si2–O5", "group": "O(Si)", "length_ang": 1.654, "bond_order": 0.68, "charge": -1.01, "hydrogen_bonds_accepted": 0, "angle_from_the_leaving_atom": 92}, {"atoms": "Si2–O14", "group": "OH₂", "length_ang": 1.937, "bond_order": 0.38, "charge": -0.71, "hydrogen_bonds_accepted": 0, "angle_from_the_leaving_atom": 179}]}, {"point": "saddle 2", "what": "Between the two ends of its descents, Si2–O7 breaks, H32 moves from O12 to O7 and H37 moves from O16 to O13.", "unstable_mode_per_cm": "356i", "that_mode_mostly_changes": ["O13–H37", "O16–H37"], "free_energy_at_25_C_kJ_per_mol": {"ωB97M-V": 92.2, "PBE0-D3(BJ)": 85.4, "r²SCAN-D4": 75.5, "LC-ωPBE-D3(BJ)": 88.8, "ωB97M-V in C-PCM": 92.4}, "energy_without_thermal_terms_by_ωB97M-V_kJ_per_mol": 16.4, "centre": "Si2", "centre's_charge": 1.88, "centre's_neighbours": [{"atoms": "Si2–O7", "group": "OH(Si), which leaves", "length_ang": 1.926, "bond_order": 0.39, "charge": -0.86, "hydrogen_bonds_accepted": 0}, {"atoms": "Si2–O1", "group": "OH", "length_ang": 1.666, "bond_order": 0.71, "charge": -0.87, "hydrogen_bonds_accepted": 1, "angle_from_the_leaving_atom": 88}, {"atoms": "Si2–O3", "group": "O(Si)", "length_ang": 1.691, "bond_order": 0.62, "charge": -1.03, "hydrogen_bonds_accepted": 0, "angle_from_the_leaving_atom": 177}, {"atoms": "Si2–O5", "group": "O(Si)", "length_ang": 1.653, "bond_order": 0.68, "charge": -1.0, "hydrogen_bonds_accepted": 0, "angle_from_the_leaving_atom": 83}, {"atoms": "Si2–O16", "group": "OH₂", "length_ang": 1.709, "bond_order": 0.6, "charge": -0.76, "hydrogen_bonds_accepted": 0, "angle_from_the_leaving_atom": 85}], "other_changing_bonds": [{"atoms": "O7–H32", "length_ang": 1.073, "bond_order": 0.56}, {"atoms": "O12–H32", "length_ang": 1.399, "bond_order": 0.26}, {"atoms": "O13–H37", "length_ang": 1.306, "bond_order": 0.33}, {"atoms": "O16–H37", "length_ang": 1.127, "bond_order": 0.49}]}, {"point": "the products' complex", "molecules": "Si₃H₈O₄ + C₂H₄O₂ + SiH₄O + 3 H₂O", "free_energy_at_25_C_kJ_per_mol": {"ωB97M-V": 34.6, "PBE0-D3(BJ)": 29.5, "r²SCAN-D4": 26.9, "LC-ωPBE-D3(BJ)": 37.2, "ωB97M-V in C-PCM": 38.8}, "energy_without_thermal_terms_by_ωB97M-V_kJ_per_mol": -44.8, "centre": "Si2", "centre's_charge": 1.93, "centre's_neighbours": [{"atoms": "Si2–O7", "group": "OH(Si), which leaves", "length_ang": 3.622, "bond_order": 0, "charge": -0.9, "hydrogen_bonds_accepted": 1}, {"atoms": "Si2–O1", "group": "OH", "length_ang": 1.622, "bond_order": 0.79, "charge": -0.94, "hydrogen_bonds_accepted": 0}, {"atoms": "Si2–O3", "group": "O(Si)", "length_ang": 1.619, "bond_order": 0.73, "charge": -1.01, "hydrogen_bonds_accepted": 0}, {"atoms": "Si2–O5", "group": "O(Si)", "length_ang": 1.621, "bond_order": 0.73, "charge": -1.01, "hydrogen_bonds_accepted": 0}, {"atoms": "Si2–O16", "group": "OH", "length_ang": 1.645, "bond_order": 0.71, "charge": -0.89, "hydrogen_bonds_accepted": 1}]}], "barrier": {"at_25_C_kJ_per_mol": {"ωB97M-V": 92.2, "PBE0-D3(BJ)": 85.4, "r²SCAN-D4": 75.5, "LC-ωPBE-D3(BJ)": 88.8, "ωB97M-V in C-PCM": 92.4}, "range_over_the_methods_kJ_per_mol": 16.9, "that_range_as_percent_of_ωB97M-V's_barrier": 18, "by_ωB97M-V_it_runs": "from the separate reactants to saddle 2", "its_parts_by_ωB97M-V_kJ_per_mol": {"energy_in_a_vacuum": 0.6, "the_continuum": 15.8, "zero_point_energy": 4.5, "thermal_enthalpy": -8.9, "minus_T_times_entropy": 80.2}, "the_same_rise_by_the_structures'_B3LYP-D4_kJ_per_mol": 91.4}, "rates": [{"celsius": 25, "barrier_by_ωB97M-V_kJ_per_mol": 92.2, "log10_of_the_rate_per_second_with_1_mol_per_L_of_etchant": {"ωB97M-V": -3.4, "PBE0-D3(BJ)": -2.2, "r²SCAN-D4": -0.4, "LC-ωPBE-D3(BJ)": -2.8, "ωB97M-V in C-PCM": -3.4}, "log10_of_the_dilute_rate_constant_from_the_separate_reactants_by_ωB97M-V_L_per_mol_s": -3.4}, {"celsius": 80, "barrier_by_ωB97M-V_kJ_per_mol": 106.1, "log10_of_the_rate_per_second_with_1_mol_per_L_of_etchant": {"ωB97M-V": -2.8, "PBE0-D3(BJ)": -1.8, "r²SCAN-D4": -0.4, "LC-ωPBE-D3(BJ)": -2.3, "ωB97M-V in C-PCM": -2.9}}], "another_path": {"mechanism": "associative: the centre takes a new group, and the bond breaks afterwards", "points": ["the reactants' complex", "saddle 1", "intermediate 1", {"point": "saddle 3", "what": "Between the two ends of its descents, H32 moves from O12 to O7.", "unstable_mode_per_cm": "298i", "that_mode_mostly_changes": ["O12–H32", "O7–H32"], "free_energy_at_25_C_kJ_per_mol": {"ωB97M-V": 91.0, "PBE0-D3(BJ)": 85.4, "r²SCAN-D4": 75.6, "LC-ωPBE-D3(BJ)": 89.0, "ωB97M-V in C-PCM": 92.6}, "energy_without_thermal_terms_by_ωB97M-V_kJ_per_mol": 13.5, "note": "By ωB97M-V, with the thermal terms, it lies under a neighbouring minimum, and so is no barrier from that side.", "centre": "Si2", "centre's_charge": 1.88, "centre's_neighbours": [{"atoms": "Si2–O7", "group": "OH(Si), which leaves", "length_ang": 1.889, "bond_order": 0.42, "charge": -0.88, "hydrogen_bonds_accepted": 0}, {"atoms": "Si2–O1", "group": "OH", "length_ang": 1.644, "bond_order": 0.77, "charge": -0.91, "hydrogen_bonds_accepted": 0, "angle_from_the_leaving_atom": 91}, {"atoms": "Si2–O3", "group": "O(Si)", "length_ang": 1.661, "bond_order": 0.67, "charge": -1.0, "hydrogen_bonds_accepted": 0, "angle_from_the_leaving_atom": 84}, {"atoms": "Si2–O5", "group": "O(Si)", "length_ang": 1.702, "bond_order": 0.6, "charge": -1.03, "hydrogen_bonds_accepted": 0, "angle_from_the_leaving_atom": 173}, {"atoms": "Si2–O16", "group": "OH₂", "length_ang": 1.736, "bond_order": 0.55, "charge": -0.72, "hydrogen_bonds_accepted": 0, "angle_from_the_leaving_atom": 84}], "other_changing_bonds": [{"atoms": "O7–H32", "length_ang": 1.14, "bond_order": 0.48}, {"atoms": "O12–H32", "length_ang": 1.286, "bond_order": 0.35}]}, {"point": "intermediate 2", "what": "an adduct", "molecules": "Si₄H₁₃O₅⁺ + C₂H₃O₂⁻ + 3 H₂O", "free_energy_at_25_C_kJ_per_mol": {"ωB97M-V": 94.4, "PBE0-D3(BJ)": 89.2, "r²SCAN-D4": 80.2, "LC-ωPBE-D3(BJ)": 93.0, "ωB97M-V in C-PCM": 95.8}, "energy_without_thermal_terms_by_ωB97M-V_kJ_per_mol": 14.0, "centre": "Si2", "centre's_charge": 1.88, "centre's_neighbours": [{"atoms": "Si2–O7", "group": "OH(Si), which leaves", "length_ang": 1.948, "bond_order": 0.37, "charge": -0.85, "hydrogen_bonds_accepted": 0}, {"atoms": "Si2–O1", "group": "OH", "length_ang": 1.639, "bond_order": 0.78, "charge": -0.91, "hydrogen_bonds_accepted": 0, "angle_from_the_leaving_atom": 90}, {"atoms": "Si2–O3", "group": "O(Si)", "length_ang": 1.656, "bond_order": 0.67, "charge": -1.0, "hydrogen_bonds_accepted": 0, "angle_from_the_leaving_atom": 82}, {"atoms": "Si2–O5", "group": "O(Si)", "length_ang": 1.693, "bond_order": 0.61, "charge": -1.03, "hydrogen_bonds_accepted": 0, "angle_from_the_leaving_atom": 173}, {"atoms": "Si2–O16", "group": "OH₂", "length_ang": 1.721, "bond_order": 0.57, "charge": -0.73, "hydrogen_bonds_accepted": 0, "angle_from_the_leaving_atom": 84}]}, {"point": "saddle 4", "what": "Between the two ends of its descents, Si2–O7 breaks and H37 moves from O16 to O13.", "unstable_mode_per_cm": "272i", "that_mode_mostly_changes": ["O13–H37", "O16–H37"], "free_energy_at_25_C_kJ_per_mol": {"ωB97M-V": 88.3, "PBE0-D3(BJ)": 84.0, "r²SCAN-D4": 74.6, "LC-ωPBE-D3(BJ)": 87.5, "ωB97M-V in C-PCM": 88.5}, "energy_without_thermal_terms_by_ωB97M-V_kJ_per_mol": 14.4, "note": "By ωB97M-V, with the thermal terms, it lies under a neighbouring minimum, and so is no barrier from that side.", "centre": "Si2", "centre's_charge": 1.88, "centre's_neighbours": [{"atoms": "Si2–O7", "group": "OH(Si), which leaves", "length_ang": 1.979, "bond_order": 0.35, "charge": -0.85, "hydrogen_bonds_accepted": 0}, {"atoms": "Si2–O1", "group": "OH", "length_ang": 1.639, "bond_order": 0.77, "charge": -0.91, "hydrogen_bonds_accepted": 0, "angle_from_the_leaving_atom": 89}, {"atoms": "Si2–O3", "group": "O(Si)", "length_ang": 1.656, "bond_order": 0.67, "charge": -1.01, "hydrogen_bonds_accepted": 0, "angle_from_the_leaving_atom": 82}, {"atoms": "Si2–O5", "group": "O(Si)", "length_ang": 1.691, "bond_order": 0.62, "charge": -1.03, "hydrogen_bonds_accepted": 0, "angle_from_the_leaving_atom": 174}, {"atoms": "Si2–O16", "group": "OH₂", "length_ang": 1.708, "bond_order": 0.59, "charge": -0.76, "hydrogen_bonds_accepted": 0, "angle_from_the_leaving_atom": 83}], "other_changing_bonds": [{"atoms": "O13–H37", "length_ang": 1.307, "bond_order": 0.33}, {"atoms": "O16–H37", "length_ang": 1.125, "bond_order": 0.49}]}, "the products' complex"], "barrier_at_25_C_kJ_per_mol": {"ωB97M-V": 94.4, "PBE0-D3(BJ)": 89.2, "r²SCAN-D4": 80.2, "LC-ωPBE-D3(BJ)": 93.0, "ωB97M-V in C-PCM": 95.8}}, "net_reaction": {"about": "That bond's reaction with the neutral reagent, between separate molecules in the continuum with no explicit water, each at 1 mol/L but for water, which is pure. Against eight measured equilibria, ωB97M-V's net reactions are 28 kJ/mol (109%) too favourable for the four in which HF replaces a borate's OH, and 6 (47%) off on average for the rest.", "smiles": "O + O[Si](O[SiH3])(O[SiH3])O[SiH3] >> O[SiH3] + O[Si](O)(O[SiH3])O[SiH3]", "free_energy_at_25_C_kJ_per_mol": {"ωB97M-V": 3.9, "PBE0-D3(BJ)": 5.3, "r²SCAN-D4": 3.0, "LC-ωPBE-D3(BJ)": 7.3, "CCSD(T)": 6.0, "ωB97M-V in C-PCM": 4.2}, "energy_without_thermal_terms_by_ωB97M-V_kJ_per_mol": 19.4}, "other_saddles_or_held_points": {"about": "These are the structures' own B3LYP-D4 energies, with no thermal terms, above the reactants' complex. None is on the paths above.", "list": [{"between": ["intermediate 1", "an adduct"], "is_a_saddle": true, "energy_kJ_per_mol": 62.4, "changing_bonds_ang": ["O–H 1.28", "O–H 1.15"]}, {"between": ["the products' complex", "an adduct"], "is_a_saddle": true, "energy_kJ_per_mol": 67.9, "changing_bonds_ang": ["Si–O 1.95", "O–H 1.13", "O–H 1.30"]}, {"between": ["the reactants' complex", "an adduct"], "is_a_saddle": true, "energy_kJ_per_mol": 71.1, "changing_bonds_ang": ["Si–O 1.84", "O–H 1.54", "O–H 1.18", "O–H 1.03", "O–H 1.24"]}]}, "starts_in_the_search": 8729, "series": ["Si–OSiH₃, with OH or OSiH₃ on the centre, in which what changes is the number of OSiH₃ groups on the centre", "Si(OSiH₃)₂R–OSiH₃, in which what changes is the group R on the centre", "Si(OH)–OSiH₃, with OSiH₃ or NHSiH₃ on the centre, in which what changes is the number of NHSiH₃ groups on the centre", "M(OSiH₃)₂(OH)–OSiH₃, in which what changes is the element M", "Si(OSiH₃)₂(OH)–OSiH₃ with each etchant"], "structures_ang": {"the separate cluster": ["O -2.136 1.673 -0.412", "Si -0.853 0.694 -0.181", "O -0.679 -0.334 -1.424", "Si -0.400 -1.881 -1.924", "O -1.164 -0.119 1.180", "Si -0.639 -0.753 2.608", "O 0.509 1.562 -0.025", "Si 2.131 1.660 -0.311", "H -2.162 2.243 -1.194", "H -0.120 -2.741 -0.749", "H 0.766 -1.879 -2.837", "H -1.598 -2.378 -2.639", "H -0.802 -2.225 2.562", "H 0.788 -0.408 2.813", "H -1.459 -0.191 3.706", "H 2.403 2.894 -1.083", "H 2.575 0.473 -1.080", "H 2.839 1.712 0.989"], "the reactants' complex": ["O 0.917 -0.621 1.598", "Si 0.185 -1.502 0.451", "O 0.941 -2.929 0.259", "Si 0.778 -4.536 -0.068", "O -1.333 -1.772 0.941", "Si -2.959 -1.648 0.706", "O 0.189 -0.716 -0.973", "Si 0.289 -0.906 -2.609", "O -0.625 1.284 2.905", "C -1.912 2.007 -1.647", "C -1.233 2.081 -0.313", "O -1.922 1.555 0.674", "O -0.134 2.618 -0.148", "O 1.350 3.105 2.178", "O 2.369 2.223 -1.259", "O 2.947 0.976 1.079", "H 1.723 -0.067 1.381", "H -0.340 -4.746 -1.021", "H 2.046 -5.012 -0.664", "H 0.503 -5.274 1.188", "H -3.532 -3.014 0.754", "H -3.550 -0.830 1.788", "H -3.242 -1.041 -0.615", "H 0.985 0.274 -3.170", "H 1.050 -2.139 -2.923", "H -1.074 -1.001 -3.180", "H 0.054 1.998 2.883", "H -0.117 0.500 2.596", "H -2.413 1.038 -1.774", "H -1.192 2.187 -2.454", "H -2.687 2.791 -1.681", "H -1.411 1.546 1.561", "H 2.062 2.456 2.014", "H 0.813 3.048 1.358", "H 1.425 2.386 -1.044", "H 2.357 1.687 -2.066", "H 3.849 0.625 1.123", "H 2.842 1.368 0.173"], "saddle 1": ["O -0.573 0.853 0.383", "Si -0.514 -0.371 -0.723", "O 0.837 -0.481 -1.633", "Si 2.327 -1.176 -1.517", "O -1.903 -0.922 -1.371", "Si -2.906 -0.777 -2.672", "O -0.242 -1.667 0.354", "Si -0.913 -3.185 0.334", "O 1.719 2.487 0.248", "C 1.423 -0.268 4.670", "C 0.744 -0.371 3.340", "O 1.232 -1.321 2.561", "O -0.185 0.356 2.988", "O -0.877 1.335 -2.141", "O 1.513 2.591 -2.485", "O -2.215 2.975 -0.316", "H -0.511 0.590 1.339", "H 3.013 -0.713 -0.287", "H 2.211 -2.654 -1.488", "H 3.101 -0.762 -2.709", "H -3.840 -1.926 -2.605", "H -3.681 0.482 -2.604", "H -2.144 -0.840 -3.940", "H -0.788 -3.796 -1.010", "H -2.339 -3.142 0.732", "H -0.153 -3.989 1.319", "H 0.913 1.936 0.349", "H 2.446 1.917 0.543", "H 1.000 0.556 5.257", "H 2.502 -0.110 4.517", "H 1.305 -1.219 5.213", "H 0.708 -1.402 1.711", "H -1.447 2.017 -1.724", "H -0.022 1.800 -2.340", "H 1.698 2.631 -1.514", "H 1.443 3.515 -2.770", "H -3.153 2.775 -0.180", "H -1.731 2.275 0.174"], "intermediate 1": ["O -0.645 0.857 0.418", "Si -0.240 -0.218 -0.780", "O 1.340 -0.346 -1.248", "Si 2.598 -1.353 -0.916", "O -1.421 -0.898 -1.717", "Si -1.935 -0.972 -3.277", "O -0.187 -1.610 0.292", "Si -0.952 -3.061 0.078", "O -2.483 2.765 -1.693", "C 0.536 -0.635 4.921", "C 0.118 -0.631 3.482", "O 0.817 -1.451 2.718", "O -0.790 0.071 3.035", "O -0.292 1.293 -1.990", "O 1.743 2.960 -1.723", "O 1.185 2.852 0.938", "H -0.778 0.477 1.318", "H 3.729 -0.928 -1.773", "H 3.002 -1.252 0.507", "H 2.256 -2.762 -1.228", "H -2.783 -2.181 -3.402", "H -2.737 0.223 -3.630", "H -0.782 -1.082 -4.203", "H -0.611 -3.681 -1.225", "H -2.425 -2.936 0.192", "H -0.468 -3.947 1.166", "H -2.722 3.284 -2.478", "H -2.375 3.421 -0.986", "H 1.596 -0.346 4.991", "H 0.447 -1.656 5.325", "H -0.081 0.057 5.505", "H 0.462 -1.463 1.771", "H -1.101 1.874 -1.897", "H 0.508 1.901 -1.943", "H 2.602 2.544 -1.892", "H 1.667 3.015 -0.736", "H 0.476 2.180 0.795", "H 0.729 3.634 1.285"], "saddle 2": ["O 1.182 -0.922 -1.469", "Si 1.263 0.331 -0.373", "O 1.212 1.545 -1.549", "Si 1.415 1.776 -3.153", "O 2.676 0.828 0.328", "Si 3.691 2.115 0.115", "O 1.289 -0.977 1.040", "Si 2.491 -1.076 2.222", "O -1.442 -0.824 -2.636", "C -2.999 -2.369 2.216", "C -1.753 -1.666 1.757", "O -0.741 -2.336 1.413", "O -1.779 -0.386 1.714", "O -3.929 0.988 0.579", "O -2.026 1.569 -1.336", "O -0.225 0.829 0.303", "H 1.279 -1.816 -1.110", "H 1.581 3.231 -3.391", "H 2.623 1.070 -3.655", "H 0.239 1.299 -3.923", "H 4.799 1.936 1.080", "H 2.986 3.388 0.395", "H 4.234 2.139 -1.264", "H 2.052 -2.207 3.074", "H 2.551 0.152 3.038", "H 3.797 -1.397 1.615", "H -1.963 -1.542 -2.246", "H -0.534 -0.959 -2.291", "H -3.431 -1.849 3.082", "H -2.797 -3.421 2.456", "H -3.738 -2.322 1.398", "H 0.416 -1.587 1.174", "H -3.283 0.443 1.080", "H -4.629 0.371 0.317", "H -2.809 1.403 -0.756", "H -1.942 0.756 -1.890", "H -0.865 0.229 1.010", "H -0.891 1.258 -0.363"], "the products' complex": ["O -1.747 -0.167 -1.189", "Si -1.904 -0.138 0.426", "O -3.073 -1.190 0.808", "Si -3.571 -2.533 1.619", "O -2.311 1.324 0.996", "Si -2.122 2.960 1.022", "O 0.847 -2.449 -0.032", "Si 0.075 -3.442 -1.112", "O 1.978 -0.655 -3.434", "C 2.424 3.274 1.896", "C 1.786 2.050 1.312", "O 1.999 1.655 0.164", "O 0.956 1.439 2.133", "O 2.816 -0.908 -0.790", "O 0.338 1.181 -2.108", "O -0.492 -0.525 1.175", "H -0.974 0.337 -1.580", "H -4.573 -2.136 2.635", "H -4.185 -3.471 0.652", "H -2.414 -3.180 2.283", "H -0.926 3.348 0.237", "H -3.328 3.591 0.437", "H -1.963 3.396 2.428", "H 0.102 -2.858 -2.476", "H 0.717 -4.780 -1.148", "H -1.322 -3.580 -0.642", "H 1.520 -1.455 -3.736", "H 2.541 -0.383 -4.176", "H 2.811 3.058 2.902", "H 3.225 3.640 1.243", "H 1.649 4.051 2.000", "H 0.486 0.655 1.705", "H 2.548 -0.048 -0.404", "H 2.642 -0.809 -1.753", "H 0.898 0.568 -2.633", "H 0.869 1.373 -1.309", "H 1.648 -1.910 -0.333", "H 0.032 -1.280 0.781"], "saddle 3": ["O 1.347 -0.619 -1.400", "Si 1.087 0.664 -0.407", "O 2.315 1.488 0.349", "Si 3.113 2.898 0.026", "O 0.918 1.805 -1.658", "Si 0.988 1.816 -3.290", "O 1.155 -0.449 1.118", "Si 2.264 -0.252 2.365", "O 1.361 -3.217 -0.484", "C -2.718 -2.905 1.795", "C -1.683 -1.860 1.492", "O -0.459 -2.232 1.437", "O -2.027 -0.657 1.329", "O -4.183 0.430 -0.005", "O -2.387 2.006 -1.292", "O -0.546 0.971 0.098", "H 1.410 -1.529 -1.023", "H 4.144 3.039 1.080", "H 3.773 2.852 -1.300", "H 2.191 4.057 0.085", "H 2.293 1.312 -3.791", "H 0.818 3.219 -3.743", "H -0.096 0.993 -3.889", "H 1.949 -1.366 3.293", "H 2.076 1.026 3.082", "H 3.654 -0.408 1.891", "H 1.071 -3.820 -1.186", "H 0.609 -3.168 0.137", "H -2.701 -3.097 2.881", "H -2.471 -3.848 1.287", "H -3.721 -2.563 1.512", "H 0.386 -1.279 1.259", "H -3.516 -0.074 0.516", "H -4.632 -0.232 -0.552", "H -3.130 1.458 -0.921", "H -2.350 1.787 -2.237", "H -1.086 0.310 0.689", "H -1.215 1.442 -0.541"], "intermediate 2": ["O 1.396 -0.619 -1.411", "Si 1.095 0.669 -0.443", "O 2.296 1.490 0.349", "Si 3.098 2.905 0.055", "O 0.922 1.807 -1.685", "Si 0.978 1.835 -3.318", "O 1.204 -0.481 1.125", "Si 2.314 -0.253 2.375", "O 1.349 -3.202 -0.495", "C -2.767 -2.890 1.807", "C -1.683 -1.904 1.467", "O -0.478 -2.298 1.437", "O -2.008 -0.692 1.255", "O -4.185 0.443 0.031", "O -2.378 1.995 -1.273", "O -0.530 0.902 0.074", "H 1.441 -1.531 -1.035", "H 4.106 3.039 1.133", "H 3.784 2.868 -1.258", "H 2.171 4.059 0.102", "H 2.289 1.359 -3.829", "H 0.779 3.239 -3.756", "H -0.094 0.996 -3.914", "H 2.032 -1.377 3.300", "H 2.085 1.022 3.084", "H 3.701 -0.367 1.883", "H 1.047 -3.802 -1.194", "H 0.600 -3.140 0.131", "H -2.921 -2.859 2.899", "H -2.470 -3.910 1.531", "H -3.714 -2.615 1.323", "H 0.495 -1.252 1.252", "H -3.508 -0.086 0.515", "H -4.670 -0.198 -0.511", "H -3.127 1.460 -0.896", "H -2.360 1.787 -2.220", "H -1.090 0.203 0.653", "H -1.200 1.396 -0.543"], "saddle 4": ["O 1.593 -0.782 -1.232", "Si 1.239 0.478 -0.245", "O 2.328 1.067 0.854", "Si 3.351 2.365 0.862", "O 1.482 1.701 -1.387", "Si 1.835 1.820 -2.979", "O 0.887 -0.801 1.223", "Si 1.735 -0.809 2.680", "O -1.761 2.377 -1.602", "C -3.468 -2.580 0.855", "C -2.193 -1.785 0.809", "O -1.086 -2.358 1.002", "O -2.288 -0.525 0.605", "O 0.950 -3.393 -0.698", "O -3.999 0.947 -0.984", "O -0.410 0.870 -0.031", "H 1.433 -1.712 -0.943", "H 4.101 2.290 2.138", "H 4.303 2.303 -0.271", "H 2.594 3.638 0.811", "H 0.838 1.108 -3.818", "H 3.182 1.269 -3.277", "H 1.822 3.259 -3.342", "H 1.147 -1.949 3.425", "H 1.513 0.433 3.447", "H 3.170 -1.066 2.454", "H -2.651 1.980 -1.414", "H -1.816 3.300 -1.309", "H -3.922 -2.436 1.850", "H -3.271 -3.649 0.711", "H -4.182 -2.210 0.105", "H 0.085 -1.454 1.133", "H 1.570 -3.891 -0.142", "H 0.164 -3.257 -0.133", "H -4.680 1.388 -0.453", "H -3.528 0.352 -0.357", "H -1.223 0.184 0.335", "H -0.848 1.532 -0.680"]}, "run_times": ["search by a learned potential (OrbMol-v2) plus a model of solvation (38 atoms): 787 s on 32 vCPUs (AMD EPYC).", "convergence of saddles, with the descents to their ends, by B3LYP-D4 in C-PCM water, in PySCF, 8 runs (38 atoms): 673 to 2,319 s each on 16 vCPUs (AMD EPYC, Intel Xeon).", "relaxation of the lowest candidates by B3LYP-D4 in C-PCM water, in PySCF, 5 runs (38 atoms): 88 to 1,809 s each on 16 vCPUs (AMD EPYC, Intel Xeon).", "vibrations by B3LYP-D4 in C-PCM water, in PySCF, 16 runs (38 atoms): 736 to 1,427 s each on 32 vCPUs (AMD EPYC, Intel Xeon).", "def2-TZVPD single points in PySCF, in four functionals in SMD water, and in ωB97M-V also in C-PCM and a vacuum, 10 runs (38 atoms): 1,138 to 1,926 s each on 8 vCPUs (AMD EPYC).", "search by a learned potential (OrbMol-v2) plus a model of solvation, 3 runs (15 to 20 atoms): 133 to 767 s each on 16 vCPUs (AMD EPYC).", "relaxation of the lowest candidates by B3LYP-D4 in C-PCM water, in PySCF (18 atoms): 395 s on 8 vCPUs (AMD EPYC).", "vibrations by B3LYP-D4 in C-PCM water, in PySCF, 3 runs (15 to 20 atoms): 145 to 315 s each on 16 vCPUs (AMD EPYC).", "relaxation of the lowest candidates by B3LYP-D4 in C-PCM water, in PySCF, 4 runs (3 to 20 atoms): 17 to 315 s each on 4 vCPUs (AMD EPYC, Intel Xeon).", "search by a learned potential (OrbMol-v2) plus a model of solvation, 2 runs (3 to 6 atoms): 10 to 18 s each on 4 vCPUs (AMD EPYC).", "vibrations by B3LYP-D4 in C-PCM water, in PySCF, 2 runs (3 to 6 atoms): 7 to 21 s each on 4 vCPUs (AMD EPYC).", "def2-TZVPD single points in PySCF, in four functionals in SMD water, and in ωB97M-V also in C-PCM and a vacuum, 5 runs (3 to 20 atoms): 18 to 510 s each on 4 vCPUs (AMD EPYC)."]}